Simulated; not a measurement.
{"title": "In dissolved in OsAl", "series": ["Guests in OsAl, on the Al site", "Guests in OsAl, on the Os site", "In in intermetallic compounds, on a host atom's site"], "method": "Plane-wave PAW DFT in our DFT code, in a neutral periodic cell of the ideal crystal, of fixed size, at 0 K, with no zero-point energy or spin–orbit coupling. The learned potential PET-MAD-S 1.6 proposed starting structures, and gives none of the values. r²SCAN relaxed them with quicker settings: a 2×2×2 k-mesh, a smearing of 0.2 eV, coarser grids, larger cores for a host's late metals, and plane waves that fade out around 390 eV. r²SCAN's energies are single points at those structures, on a 5×5×5 mesh (interpolated from a coarser one) with that cutoff at 570 eV and a search for lower electronic and magnetic states, and are extrapolated from a smearing of 0.1 eV to none. PBEsol, RPBE and optB86b-vdW gave single points on the coarse mesh, with spin only where r²SCAN has moments and with those structures stretched to each one's own lattice, and take r²SCAN's correction for the mesh.", "definitions": "A solution energy is that of putting one guest atom in the crystal, and is positive where that costs energy. The guest comes from body-centred tetragonal In. A removed host atom goes to a reservoir at either of two limits. Each is where the host meets that pure element (hexagonal close-packed Os; face-centred cubic Al) or, if that comes first, where the other element's vacancies cost nothing. Each method has its own limits, which are named as in r²SCAN. These are outer bounds, which ignore antisites, the host's other compounds and any that the guest would form. A relaxation volume is by how much the defect would swell a free crystal, from the cell's pressure. The strain energy is roughly what that swelling would take off the solution energy, and hasn't been taken off. A route's highest saddle includes the making of any vacancy, and so is its activation energy in equilibrium, along its easiest direction. Routes and sites that aren't listed aren't compared, and may be lower.", "known_errors": "These solution energies haven't been checked against measurements. In compounds, activation energies were on average 51% off the measured ones, and 9 of 10 were too high. That misses our mark for the values. In tests, a final mesh 1.6 times as dense moved 9 solution energies by 0.03 eV on average (0.9% of their size, and 0.06 eV at most). Cells of twice the size moved 15 solution energies by 0.05 eV on average (1.4% of their size, and 0.19 eV at most). VASP in our DFT code's place moved 9 solution energies by 0.01 eV on average (0.3% of their size, and 0.03 eV at most).", "doubts": ["Some of these results are doubtful; see the notes after them."], "host": {"name": "OsAl", "structure": "CsCl type", "space_group": "Pm-3m (221)", "r²SCAN lattice constants, Å": [2.998, 2.998, 2.998], "r²SCAN bulk modulus, GPa": 253, "supercell": "108 sites, at least 12.72 Å from their images", "formation energy, eV per atom": {"r²SCAN": -0.44, "PBEsol": -0.35, "RPBE": -0.36, "optB86b-vdW": -0.37}, "r²SCAN mean Bader charges, e": {"Os": -2.29, "Al": 2.29}, "r²SCAN chemical potentials, in eV from the pure elements'": {"Os-rich": {"Os": 0.0, "Al": -0.89}, "Al-rich": {"Os": -0.89, "Al": 0.0}}}, "sites": {"on the Os site": {"solution energy, eV": {"against pure Os": {"r²SCAN": 1.09, "PBEsol": 1.13, "RPBE": 1.34, "optB86b-vdW": 1.24}, "Os-rich": {"r²SCAN": 1.09, "PBEsol": 1.13, "RPBE": 1.34, "optB86b-vdW": 1.24}, "Al-rich": {"r²SCAN": 0.2, "PBEsol": 0.42, "RPBE": 0.62, "optB86b-vdW": 0.5}}, "agreement": "r²SCAN, PBEsol, RPBE and optB86b-vdW put its value against pure Os from 1.09 to 1.34 eV, a spread of 23% of r²SCAN's value.", "in r²SCAN": {"guest's nearest atoms' distances, Å": {"Al": [2.75, 2.75, 2.75, 2.75, 2.75, 2.75, 2.75, 2.75], "Os": [2.97, 2.97, 2.97, 2.97, 2.97, 2.97]}, "guest's Bader charge, e": -0.21, "guest's Bader volume, Å³": 17.8, "guest's moment, μB": 0.0, "relaxation volume, Å³": 7.6, "those distances in the perfect crystal, Å": {"Al": [2.6, 2.6, 2.6, 2.6, 2.6, 2.6, 2.6, 2.6], "Os": [3.0, 3.0, 3.0, 3.0, 3.0, 3.0]}, "guest's distance from the site, Å": 0.0, "largest move of a host atom, Å": 0.16, "strain energy of the fixed cell, eV": 0.03, "atoms around the guest (x y z from it, Å)": "Al 1.59 1.59 1.59; Al 1.59 -1.59 1.59; Al -1.59 -1.59 1.59; Al 1.59 1.59 -1.59; Al -1.59 1.59 1.59; Al -1.59 -1.59 -1.59; Al 1.59 -1.59 -1.59; Al -1.59 1.59 -1.59; Os 0.00 -2.97 0.00; Os 0.00 2.97 0.00; Os 2.97 0.00 0.00; Os -2.97 0.00 0.00; Os 0.00 0.00 -2.97; Os 0.00 0.00 2.97"}}, "on the Al site": {"solution energy, eV": {"against pure Al": {"r²SCAN": 2.61, "PBEsol": 2.47, "RPBE": 2.65, "optB86b-vdW": 2.54}, "Os-rich": {"r²SCAN": 1.72, "PBEsol": 1.76, "RPBE": 1.92, "optB86b-vdW": 1.81}, "Al-rich": {"r²SCAN": 2.61, "PBEsol": 2.47, "RPBE": 2.65, "optB86b-vdW": 2.54}}, "agreement": "r²SCAN, PBEsol, RPBE and optB86b-vdW put its value against pure Al from 2.47 to 2.65 eV, a spread of 7% of r²SCAN's value.", "in r²SCAN": {"guest's nearest atoms' distances, Å": {"Os": [2.67, 2.67, 2.67, 2.67, 2.67, 2.67, 2.67, 2.67], "Al": [3.01, 3.01, 3.01, 3.01, 3.01, 3.01]}, "guest's Bader charge, e": 0.72, "guest's Bader volume, Å³": 12.4, "guest's moment, μB": 0.0, "relaxation volume, Å³": 7.0, "those distances in the perfect crystal, Å": {"Os": [2.6, 2.6, 2.6, 2.6, 2.6, 2.6, 2.6, 2.6], "Al": [3.0, 3.0, 3.0, 3.0, 3.0, 3.0]}, "guest's distance from the site, Å": 0.0, "largest move of a host atom, Å": 0.07, "strain energy of the fixed cell, eV": 0.03, "atoms around the guest (x y z from it, Å)": "Os 1.54 -1.54 -1.54; Os -1.54 -1.54 -1.54; Os 1.54 1.54 -1.54; Os 1.54 1.54 1.54; Os -1.54 1.54 1.54; Os -1.54 1.54 -1.54; Os -1.54 -1.54 1.54; Os 1.54 -1.54 1.54; Al 0.00 0.00 -3.01; Al 0.00 0.00 3.01; Al 3.01 0.00 0.00; Al 0.00 -3.01 0.00; Al 0.00 3.01 0.00; Al -3.01 0.00 0.00"}}}, "compared": {"Os-rich": {"lowest of these sites": {"r²SCAN": "Os site", "PBEsol": "Os site", "RPBE": "Os site", "optB86b-vdW": "Os site"}, "each route's highest saddle over the guest on its lowest site, eV": {"by Os vacancies": {"r²SCAN": 4.27, "PBEsol": 4.3, "RPBE": 3.89, "optB86b-vdW": 4.08}, "by Al vacancies": {"r²SCAN": 6.6, "PBEsol": 6.55, "RPBE": 5.95, "optB86b-vdW": 6.14}}, "lowest of these routes": {"r²SCAN": "by Os vacancies", "PBEsol": "by Os vacancies", "RPBE": "by Os vacancies", "optB86b-vdW": "by Os vacancies"}}, "Al-rich": {"lowest of these sites": {"r²SCAN": "Os site", "PBEsol": "Os site", "RPBE": "Os site", "optB86b-vdW": "Os site"}, "each route's highest saddle over the guest on its lowest site, eV": {"by Os vacancies": {"r²SCAN": 3.39, "PBEsol": 3.59, "RPBE": 3.17, "optB86b-vdW": 3.34}, "by Al vacancies": {"r²SCAN": 9.26, "PBEsol": 8.66, "RPBE": 8.13, "optB86b-vdW": 8.35}}, "lowest of these routes": {"r²SCAN": "by Os vacancies", "PBEsol": "by Os vacancies", "RPBE": "by Os vacancies", "optB86b-vdW": "by Os vacancies"}}}, "notes_on_the_results": {"doubts": ["The route by Os vacancies has doubts, which its own record lists.", "The route by Al vacancies has doubts, which its own record lists."]}, "run_times": ["r²SCAN relaxation of the perfect supercell, in our DFT code (108 atoms): 31 s on 16 vCPUs (AMD EPYC).", "r²SCAN single points at the full cutoff, on the fine mesh with a search for lower electronic states, and on the coarse mesh, in our DFT code, 3 runs (108 atoms): 37 to 54 s each on one H100.", "single points in PBEsol, RPBE, optB86b-vdW, in our DFT code, 3 runs (108 atoms): 10 to 16 s each on one H100.", "relaxations of a reference crystal or molecule in each functional, in our DFT code, 8 runs (1 to 2 atoms): 6 to 25 s each on 8 vCPUs (AMD EPYC, AMD EPYC 9755, Intel Xeon 6975P-C).", "a search for single sites' forms with the learned potential PET-MAD-S 1.6, which only proposes structures, 2 runs (108 atoms): 71 to 111 s each on 4 vCPUs (AMD EPYC).", "r²SCAN relaxations of one site, in our DFT code, 2 runs (108 atoms): 54 to 62 s each on 8 vCPUs (AMD EPYC 9755, Intel Xeon 6975P-C)."]}